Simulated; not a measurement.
{"formula": "CaZn2P2", "space_group": "P-3m1", "property": "relaxed structure and ground state", "method": {"name": "vdW-DF-cx", "program": "VASP 6.6.1", "in_general": "The crystal is relaxed with density functional theory in VASP, a plane-wave PAW code, using vdW-DF-cx, a nonlocal van der Waals functional, with spin. DFT starts from a learned potential's guess (PET-MAD or PET-OMat) where that lies near the starting structure, and from the starting structure too where the guess goes far. A few collinear magnetic orders are tried wherever a moment survives, and the relaxation keeps the starting symmetry unless such an order lowers it. All this is at 0 K, for perfectly ordered crystals, without zero-point energy, spin–orbit coupling or a Hubbard U. VASP gives the energies, forces and stresses, and our own optimiser moves the atoms and the cell, with the stress corrected for the finite cutoff."}, "values": {"volume_Å3_per_atom": 18.63, "density_g_per_cm3": 4.15, "formation_energy_eV_per_atom": -0.736, "band_gap_eV": 0.8, "least_direct_gap_eV": 1.02, "magnetic_order": "none"}, "structure": {"cell": {"a": 3.997, "c": 6.73}, "sites": [["Ca", "1a", 0, 0, 0], ["Zn", "2d", "1/3", "2/3", 0.3665], ["P", "2d", "1/3", "2/3", 0.7399]], "relaxed_in": "vdW-DF-cx", "starting_structure": "a measured one from the Crystallography Open Database", "before_relaxation": {"space_group": "P-3m1", "cell": {"a": 4.038, "c": 6.836}, "sites": [["Ca", "1a", 0, 0, 0], ["Zn", "2d", "1/3", "2/3", 0.3682], ["P", "2d", "1/3", "2/3", 0.7394]]}}, "measured": ["Measured at an unlisted temperature: a = 4.038 Å and c = 6.836 Å (Zeitschrift für Naturforschung B 32, 753, 1977; COD 7221217). The relaxed volume is 3.5% smaller. In the measured cell, the relaxed fractional coordinates put every atom within 0.02 Å of its measured place."], "notes_on_the_results": {"notes": ["Relaxed CaZn₂P₂: space group P-3m1, 5 atoms in the primitive cell, 18.63 Å³ per atom, 4.15 g/cm³", "Neighbours: Ca has 6 P at 2.90 Å [CaP₆ octahedron]. Zn has 4 P (3 at 2.42 and 1 at 2.51 Å) and 3 Zn at 2.92 Å [ZnP₄ tetrahedron]. P has 4 Zn (3 at 2.42 and 1 at 2.51 Å) and 3 Ca at 2.90 Å. The shortest Ca–Zn distance is 3.38 Å and Ca–Ca 4.00 Å.", "Formation energy: −0.736 eV per atom, from fcc Ca (space group Fm-3m), hcp Zn (space group P6_3/mmc) and black P (space group Cmce; measured enthalpies usually start from red P or else from white P, which lies higher).", "Magnetism: no moments survive from a start with parallel spins.", "Band gap (vdW-DF-cx): 0.80 eV, indirect, from Γ to M. The least direct gap is 1.02 eV, at Γ."]}, "run_times": {"this_calculation": ["VASP, vdW-DF-cx single point, 3 runs (5 atoms): from 18 s (243 k-points) to 83 s (75 k-points, spin-polarised, light settings) on 16 vCPUs, summing to 2.1 min.", "The learned potential PET-OMat, finite-difference Hessian to precondition DFT's relaxation (5 atoms): 11 s on 4 vCPUs (Intel Xeon).", "VASP, vdW-DF-cx relaxation (5 atoms, 144 k-points, 3 steps): 89 s on 16 vCPUs (Intel Xeon).", "VASP, vdW-DF-cx single point with band energies (5 atoms, 243 k-points, bands at 171 k-points): 86 s on 16 vCPUs (AMD EPYC).", "Together these used 82 vCPU-minutes."]}}